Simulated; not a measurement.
{"reaction": "[Ge(OH)₄] + C₆H₆O₂ ⇌ [Ge(C₆H₄O₂)(OH)₂(H₂O)] + H₂O", "what": "Exchange of hydroxide, oxide or water for C₆H₆O₂, to give Ge(IV) with 1 × catecholate, at a net charge of 0", "ligand": {"name": "catecholate", "as_a_neutral_molecule": "C₆H₆O₂", "SMILES_without_its_movable_protons,_and_with_its_donors_numbered": "[O-:1]c1ccccc1[O-:2]"}, "about": "An equilibrium in water at 25 °C and infinite dilution, of the sort that decides what wet etches, cleans and polishes dissolve and keep in solution. A complex here has one central atom, and is given in its lowest form found, with whatever number of bound waters that has. Ions and ligands are crossed to fill series, so many of these species would really precipitate, polymerise or react further, or form too slowly to be seen, and none of that is considered.", "series": ["Exchange of hydroxide, oxide or water for C₆H₆O₂, to give M(IV) with 1 × catecholate, at a net charge of 0", "Exchange of hydroxide, oxide or water for L, with a charge of 0, to give Ge(IV) with 1 × L, at a net charge of 0", "Exchange of hydroxide, oxide or water for C₆H₆O₂, to give Ge(IV) with n × catecholate, at a net charge of 0", "Exchange of hydroxide, oxide or water for C₆H₆O₂, to give Ge(IV) with 1 × catecholate, at a net charge of q"], "method": {"solvent": "There are two models of the water, both inside a continuum. The fuller one gives each solute 12 explicit outer waters, beyond any that are bound to its centre. The other has no outer waters. The continuum has no hydrogen bonds, and hydrates small or highly charged ions too weakly, so without outer waters a reaction that neutralises charge is often too favourable by many powers of ten.", "structures": "The learned potential OrbMol-v2, with a cheap continuum and corrections from DFT, searched the number of bound waters, the donors, the protons' places, the shape and the conformation. The lowest forms were then relaxed in B3LYP-D4 by PySCF, in C-PCM water with SMD's radii, with def2-SVP on H to F, def2-TZVP on heavier atoms (less the main groups' f functions), and diffuse functions on N, chalcogens and halogens. They were ranked by their free energy in ωB97M-V, the main method, less 8 kJ/mol for each bound water, which is our estimate of its gain from outer waters. The lowest was given outer waters, as were any close second and any likely form with one or two more bound waters, which may last only among outer ones. The lowest of those was then taken, by that method and the potential's vibrations, or by DFT's own where those were in doubt. It's used in every method. The model with no outer waters uses the form from which that cluster was begun, which needn't be its own lowest. Except under its clusters, a species is described below as it is with no outer waters.", "outer_waters": "The learned potential searched about 250 arrangements of the outer waters on that form, and B3LYP-D4 relaxed the whole of the likeliest cluster in which the solute keeps its protons and ligands. Its vibrations are from one-sided differences of DFT's forces, less the potential's estimate of their anharmonic error. A solute X has the chemical potential of X(H₂O)₁₂, less that of (H₂O)₁₂ at a twelfth of the liquid's concentration. One minimum so stands for the liquid's many arrangements. Bound waters may come off as it relaxes, which leaves more than 12 outer ones, and those further ones are subtracted at water's own chemical potential. The solute's conformation isn't searched again among the waters, so it may keep an inner hydrogen bond that they would really open. A free ligand, or an ion with only water's ligands, usually has the mean of two or three independent searches. Any CCSD(T) value with outer waters is ωB97M-V's, plus what CCSD(T) changes in the reaction without them, in which each proton is for this counted as H₃O⁺ less H₂O. There is none if a species has another form among the waters.", "free_energies": "All methods share the terms for nuclear motion: a rigid rotor with B3LYP-D4's unscaled harmonic vibrations, from differences of its forces, with Grimme's free-rotor entropy for modes under about 100 cm⁻¹. Small imaginary wavenumbers, which waters' nearly free turns often give, count as real. The terms include the spin's multiplicity and the symmetry number, which for a complex and its clusters is that of its donors on the nearest ideal polyhedron, halved if it's chiral and its ligand isn't. A linear complex has the whole molecule's, if that is larger. Other forms, conformers and orbital degeneracy aren't counted. Solutes are at 1 mol/L, and water is the pure liquid.", "energies": "Final energies are single points by PySCF, in the def2-TZVPD basis with density fitting, in SMD's continuum of water at 25 °C, with SMD18's radii for Br and I and at least 2 Å for each metal. Elements past Kr have def2's scalar-relativistic core potentials, and there is no other relativity, no spin–orbit coupling and no counterpoise correction. The second continuum is C-PCM, with 1.2 times the van der Waals radii (1.32 Å for H, and at least 2.4 Å for metals) and no surface tensions. The values in a vacuum are on the same structures. There most ions with two or more negative charges don't bind their last electrons, which only the basis holds in. CCSD(T) is a composite estimate of its basis limit in a vacuum, with ωB97M-V's solvation energy added: Hartree–Fock in quadruple zeta, MP2's correlation extrapolated from triple and quadruple zeta (both by PySCF), and Psi4's DLPNO-CCSD(T) less its local MP2 in triple zeta, with its normal cut-offs, but for a tight one on pairs and looser ones on triples. The bases are jun-cc-pV(n+d)Z for H, B to F and Al to Cl, cc-pwCVnZ for the d block, and aug-cc-pwCVnZ less its highest diffuse shell for the heavier p block, with core potentials from Cu on. The d block's outer cores and the heavier p block's d shells are correlated, and other cores are frozen. On 14 small reactions of ours, the local approximation was 0.014 eV (0.6% of their mean size) from canonical CCSD(T) on average, and at most 0.04 eV (3%), and bound every complex a little too weakly.", "water": "With outer waters, a water molecule's chemical potential is the step from (H₂O)₁₂ to (H₂O)₁₃, by the means of about 16 searches of each. Without them, it's that of one molecule in the continuum, at 55.34 mol/L.", "properties": "Charges, spins and Wiberg's bond orders are of ωB97M-V's orbitals in SMD, in intrinsic atomic orbitals that are built on the free atoms' Hartree–Fock orbitals. The frontier levels are that calculation's too, where the lowest empty one is often a diffuse state, and the dipole is about the centre of mass.", "tests": "Of 464 species that were searched again with twice the starts, 13 came out over 14 kJ/mol lower with outer waters, which is 2.5 powers of ten in a constant, and 13 as much higher. The largest fall was 25 kJ/mol. Of 925 searches of outer waters on ions that had several, 1 ended over 25 kJ/mol above their middle one, or the lower of two. Such a stray is left out, but wouldn't be noticed in a complex with a ligand, which nearly always has only one. In 189 reactions with no outer waters, ωB97M-V/def2-QZVPPD was 2.9 kJ/mol from the main method on average (4.2% of their free energies' mean size). In 189 reactions with no outer waters, ωB97M-V by Psi4 was 0.9 kJ/mol from the main method on average (1.3% of their free energies' mean size).", "runs": "The runs below include those on rival forms, whose warnings needn't apply to the forms that are used."}, "results": [{"model": "with 12 outer waters", "equation": "[Ge(OH)₄] + C₆H₆O₂ ⇌ [Ge(C₆H₄O₂)(OH)₂(H₂O)] + H₂O", "known_error": "We found too few measured constants of this sort to check it. As a rough guide, this is the check of our binding constants. Against 553 binding constants that were measured, or follow from measured constants, ωB97M-V's values with 12 outer waters were 2.5 powers of ten off on average (50% of their mean size), with a mean error of +1.8.", "scatter": "Independent searches of one solute's outer waters scatter by about 6 kJ/mol, which here is a standard deviation of about 1.3 in the value.", "log₁₀ K of exchange": {"ωB97M-V": 0.0, "PBE0-D3(BJ)": 0.4, "r²SCAN-D4": 0.7, "CCSD(T)": -0.8}, "agreement": "The 4 methods differ in sign, and span 1.5. They share the structures and the model of the water, whose errors aren't in that spread."}, {"model": "with no outer waters", "equation": "[Ge(OH)₄] + C₆H₆O₂ ⇌ [Ge(C₆H₄O₂)(OH)₂(H₂O)] + H₂O", "known_error": "We found too few measured constants of this sort to check it. As a rough guide, this is the check of our binding constants. Against 553 binding constants that were measured, or follow from measured constants, ωB97M-V's values with no outer waters were 9.3 powers of ten off on average (185% of their mean size), with a mean error of +9.3.", "log₁₀ K of exchange": {"ωB97M-V": -1.8, "PBE0-D3(BJ)": -2.4, "r²SCAN-D4": -1.4, "LC-ωPBE-D3(BJ)": -2.3, "CCSD(T)": -2.7}, "agreement": "The 5 methods agree in sign, and span 1.3, or 72% of ωB97M-V's value. They share the structures and the model of the water, whose errors aren't in that spread.", "in_another_continuum": {"ωB97M-V in C-PCM": -1.8}}], "free_energy's_parts_kJ_per_mol": {"ωB97M-V energy in a vacuum": -2.3, "ωB97M-V SMD solvation": -8.8, "B3LYP-D4 nuclear motion, with spin and symmetry": 21.6, "total with no outer waters": 10.5, "ωB97M-V change to the model with outer waters": -10.4, "total with 12 outer waters": 0.1}, "species": [{"species": "[Ge(OH)₄]", "spin": "singlet", "coordination_number": 4, "shape": "tetrahedral", "bonds_to_the_centre": [{"donor": "OH", "B3LYP-D4_lengths_Å": [1.774, 1.774, 1.774, 1.774], "ωB97M-V_bond_orders": [0.78, 0.78, 0.78, 0.78]}], "ωB97M-V_charges_e": {"Ge": 1.8, "OH, on average": -0.45}, "most_positive_proton": {"on": "O", "ωB97M-V_charge_e": 0.421, "B3LYP-D4_bond_length_Å": 0.971}, "ωB97M-V_levels_eV": {"highest filled": -11.522, "lowest empty": 0.445}, "ωB97M-V_dipole_D": 0.01, "ωB97M-V_SMD_solvation_energy_kJ_per_mol": -80.2, "CCSD_T1_diagnostic": 0.0129, "B3LYP-D4_zero_point_energy_kJ_per_mol": 140.5, "B3LYP-D4_symmetric_stretch_of_the_bonds_to_the_centre_cm⁻¹": 674, "symmetry_number": 12, "searched": {"relaxations by the learned potential": 264, "constitutions ranked by DFT": 5, "forms that DFT began to relax": 7}, "its_clusters_with_outer_waters": [{"hydrogen_bonds_given_to_the_outer_waters": 4, "hydrogen_bonds_taken_from_them": 3, "ωB97M-V_charge_on_them_e": 0.18, "B3LYP-D4_bonds_to_the_centre_Å": {"OH": [1.765, 1.769, 1.777, 1.778]}, "ωB97M-V_chemical_potential_less_that_with_no_outer_waters_kJ_per_mol": 5.1}, {"hydrogen_bonds_given_to_the_outer_waters": 4, "hydrogen_bonds_taken_from_them": 5, "ωB97M-V_charge_on_them_e": 0.08, "B3LYP-D4_bonds_to_the_centre_Å": {"OH": [1.765, 1.768, 1.78, 1.783]}, "ωB97M-V_chemical_potential_less_that_with_no_outer_waters_kJ_per_mol": 11.3}, {"hydrogen_bonds_given_to_the_outer_waters": 4, "hydrogen_bonds_taken_from_them": 5, "ωB97M-V_charge_on_them_e": 0.08, "B3LYP-D4_bonds_to_the_centre_Å": {"OH": [1.767, 1.77, 1.775, 1.782]}, "ωB97M-V_chemical_potential_less_that_with_no_outer_waters_kJ_per_mol": 9.2}]}, {"species": "C₆H₆O₂", "spin": "singlet", "the_ligands'_movable_protons_are_on": {"phenolic O": 2}, "most_positive_proton": {"on": "O", "ωB97M-V_charge_e": 0.426, "B3LYP-D4_bond_length_Å": 0.97}, "ωB97M-V_most_negative_donor's_charge_e": -0.57, "ωB97M-V_levels_eV": {"highest filled": -8.312, "lowest empty": 1.026}, "ωB97M-V_dipole_D": 3.54, "ωB97M-V_SMD_solvation_energy_kJ_per_mol": -33.1, "CCSD_T1_diagnostic": 0.0114, "B3LYP-D4_zero_point_energy_kJ_per_mol": 284.4, "symmetry_number": 1, "searched": {"relaxations by the learned potential": 132, "constitutions ranked by DFT": 1, "forms that DFT began to relax": 2}, "its_clusters_with_outer_waters": [{"hydrogen_bonds_given_to_the_outer_waters": 2, "hydrogen_bonds_taken_from_them": 3, "ωB97M-V_charge_on_them_e": 0.05, "ωB97M-V_chemical_potential_less_that_with_no_outer_waters_kJ_per_mol": 5.6}, {"hydrogen_bonds_given_to_the_outer_waters": 2, "hydrogen_bonds_taken_from_them": 3, "ωB97M-V_charge_on_them_e": 0.03, "ωB97M-V_chemical_potential_less_that_with_no_outer_waters_kJ_per_mol": 10.7}, {"hydrogen_bonds_given_to_the_outer_waters": 2, "hydrogen_bonds_taken_from_them": 3, "ωB97M-V_charge_on_them_e": 0.04, "ωB97M-V_chemical_potential_less_that_with_no_outer_waters_kJ_per_mol": 4.7}]}, {"species": "[Ge(C₆H₄O₂)(OH)₂(H₂O)]", "spin": "singlet", "coordination_number": 5, "shape": "trigonal bipyramidal", "opposite_each_other": ["H₂O and phenolic O of C₆H₄O₂"], "bonds_to_the_centre": [{"donor": "phenolic O of C₆H₄O₂", "B3LYP-D4_lengths_Å": [1.832, 1.877], "ωB97M-V_bond_orders": [0.65, 0.58]}, {"donor": "OH", "B3LYP-D4_lengths_Å": [1.782, 1.782], "ωB97M-V_bond_orders": [0.76, 0.76]}, {"donor": "H₂O", "B3LYP-D4_lengths_Å": [2.077], "ωB97M-V_bond_orders": [0.34]}], "ωB97M-V_charges_e": {"Ge": 1.74, "C₆H₄O₂": -1.08, "OH, on average": -0.45, "H₂O": 0.24}, "most_positive_proton": {"on": "O", "ωB97M-V_charge_e": 0.451, "B3LYP-D4_bond_length_Å": 0.974}, "ωB97M-V_levels_eV": {"highest filled": -8.128, "lowest empty": 0.536}, "ωB97M-V_dipole_D": 3.93, "ωB97M-V_SMD_solvation_energy_kJ_per_mol": -91.2, "CCSD_T1_diagnostic": 0.0127, "B3LYP-D4_zero_point_energy_kJ_per_mol": 369.3, "symmetry_number": 1, "searched": {"relaxations by the learned potential": 528, "constitutions ranked by DFT": 30, "forms that DFT began to relax": 11}, "other_forms": [{"form": "[Ge(C₆H₅O₂)(OH)₃]", "spin": "singlet", "shape": "tetrahedral", "donors": {"phenolic O of C₆H₅O₂": 1, "OH": 3}, "the_ligands'_movable_protons_are_on": {"phenolic O": 1}, "free_energy_above_it_with_no_outer_waters_kJ_per_mol": {"ωB97M-V": 7.3, "PBE0-D3(BJ)": 7.1, "r²SCAN-D4": 12.2, "LC-ωPBE-D3(BJ)": 5.7}}, {"form": "[Ge(C₆H₄O₂)(OH)₂]", "spin": "singlet", "shape": "tetrahedral", "donors": {"phenolic O of C₆H₄O₂": 2, "OH": 2}, "free_energy_above_it_with_no_outer_waters_kJ_per_mol": {"ωB97M-V": 8.1, "PBE0-D3(BJ)": 5.9, "r²SCAN-D4": 14.0, "LC-ωPBE-D3(BJ)": 4.0}}], "B3LYP-D4_harmonic_wavenumbers_cm⁻¹": "37 90 136 162 192 208 227 233 262 287 305 314 322 333 351 460 548 573 577 579 656 666 699 702 744 754 758 818 872 872 943 952 963 996 1036 1108 1146 1207 1272 1288 1376 1486 1510 1601 1639 1647 3179 3189 3197 3202 3721 3775 3776 3791", "B3LYP-D4_atoms_Å": "Ge 0.000 0.000 0.000; O -0.533 -1.603 -0.818; C 0.166 -2.642 -0.295; C 0.009 -3.972 -0.683; C 0.793 -4.959 -0.064; C 1.719 -4.617 0.927; C 1.879 -3.278 1.320; C 1.102 -2.302 0.706; O 1.178 -0.970 1.014; H -0.717 -4.226 -1.458; H 0.674 -6.003 -0.364; H 2.324 -5.393 1.402; H 2.597 -2.994 2.093; O 0.586 0.879 -1.436; O -1.560 0.508 0.695; O 0.734 1.650 1.025; H 0.528 0.308 -2.220; H 0.595 1.633 1.988; H -2.233 -0.175 0.536; H 1.681 1.831 0.891", "forms_compared_with_outer_waters": {"about": "Each is from its own search, and as DFT left it. Their free energies are by ωB97M-V and the learned potential's vibrations, and are unsure by about 10 kJ/mol. ", "forms": [{"form": "[Ge(C₆H₄O₂)(OH)₂(H₂O)]", "spin": "singlet", "shape": "trigonal bipyramidal", "donors": {"phenolic O of C₆H₄O₂": 2, "OH": 2, "H₂O": 1}, "free_energy_kJ_per_mol": 0}, {"form": "[Ge(C₆H₅O₂)(OH)₃]", "spin": "singlet", "shape": "tetrahedral", "donors": {"phenolic O of C₆H₅O₂": 1, "OH": 3}, "the_ligands'_movable_protons_are_on": {"phenolic O": 1}, "free_energy_kJ_per_mol": 17}]}, "its_clusters_with_outer_waters": [{"hydrogen_bonds_given_to_the_outer_waters": 4, "hydrogen_bonds_taken_from_them": 5, "ωB97M-V_charge_on_them_e": 0.08, "B3LYP-D4_bonds_to_the_centre_Å": {"phenolic O of C₆H₄O₂": [1.848, 1.906], "OH": [1.787, 1.793], "H₂O": [1.976]}, "ωB97M-V_chemical_potential_less_that_with_no_outer_waters_kJ_per_mol": -3.9}], "the_first_cluster's_B3LYP-D4_atoms_Å": "Ge 0.000 0.000 0.000; O -0.913 -1.610 -0.454; C -0.280 -2.695 0.048; C -0.705 -4.011 -0.119; C 0.051 -5.046 0.453; C 1.213 -4.764 1.178; C 1.643 -3.437 1.346; C 0.889 -2.415 0.780; O 1.209 -1.087 0.878; H -1.614 -4.220 -0.689; H -0.276 -6.081 0.327; H 1.796 -5.576 1.618; H 2.549 -3.201 1.907; O 0.227 0.587 -1.673; O -1.343 0.739 0.931; O 1.224 1.451 0.548; H -0.446 0.255 -2.319; H 1.284 1.693 1.553; H -2.242 0.433 0.622; H 1.074 2.280 0.028; O 2.495 -0.529 3.302; H 2.113 -0.746 2.423; H 3.455 -0.581 3.178; O -3.186 -1.581 -1.952; H -2.805 -1.017 -2.663; H -2.391 -1.763 -1.400; O -3.864 2.762 -1.160; H -3.128 3.123 -0.598; H -4.611 3.368 -1.048; O -1.251 1.724 3.544; H -1.524 2.661 3.413; H -1.353 1.317 2.655; O -3.817 0.239 -0.006; H -3.950 1.116 -0.438; H -3.700 -0.407 -0.748; O 1.416 1.968 3.034; H 0.479 1.887 3.350; H 1.858 1.126 3.302; O -2.671 2.596 -3.625; H -3.132 2.699 -2.756; H -1.949 3.243 -3.601; O -1.898 4.380 2.907; H -1.783 4.172 1.948; H -1.157 4.963 3.130; O -1.676 0.082 -3.572; H -1.371 -0.170 -4.456; H -2.032 1.007 -3.657; O 0.507 3.295 -1.336; H 1.152 3.789 -1.863; H 0.388 2.423 -1.778; O -1.712 3.412 0.347; H -1.547 2.473 0.606; H -0.966 3.614 -0.256; O -5.784 -0.433 1.797; H -5.072 -0.187 1.158; H -5.383 -0.309 2.670"}], "run_times": ["a search by a learned potential (OrbMol-v2, with a cheap continuum), with single points by B3LYP-D4 in C-PCM water in PySCF, 4 runs (3 to 26 atoms): 18 to 469 s each on 8 vCPUs (AMD EPYC, Intel Xeon).", "relaxation of the likeliest forms by B3LYP-D4 in C-PCM water, in PySCF, 4 runs (3 to 14 atoms): 17 to 182 s each on 4 vCPUs (AMD EPYC).", "a search by a learned potential (OrbMol-v2, with a cheap continuum), with single points and forces by B3LYP-D4 in C-PCM water in PySCF, 3 runs (15 to 26 atoms): 105 to 696 s each on 8 vCPUs (AMD EPYC).", "vibrations by B3LYP-D4 in C-PCM water, in PySCF, 3 runs (3 to 14 atoms): 5 to 352 s each on 4 vCPUs (AMD EPYC).", "def2-TZVPD single points in PySCF, in four functionals in SMD water, and in ωB97M-V also in C-PCM and a vacuum, 13 runs (3 to 23 atoms): 11 to 1,199 s each on 4 vCPUs (AMD EPYC, Intel Xeon).", "a search for forms with more bound waters by a learned potential (OrbMol-v2, with a cheap continuum), with single points by B3LYP-D4 in C-PCM water in PySCF, 2 runs (15 to 23 atoms): 37 to 88 s each on 8 vCPUs (AMD EPYC, Intel Xeon).", "a search of outer waters by a learned potential (OrbMol-v2, with a cheap continuum), 8 runs (45 to 56 atoms): 474 to 1,308 s each on 32 vCPUs (AMD EPYC, Intel Xeon).", "relaxation with outer waters by B3LYP-D4 in C-PCM water, in PySCF, 8 runs (45 to 56 atoms): 470 to 1,028 s each on 16 vCPUs (AMD EPYC).", "vibrations with outer waters by B3LYP-D4 in C-PCM water, in PySCF, 12 runs (45 to 56 atoms): 1,084 to 2,309 s each on 32 vCPUs (AMD EPYC, Intel Xeon).", "def2-TZVPD single points in PySCF, in three functionals in SMD water, 6 runs (45 to 50 atoms): 527 to 1,460 s each on 16 vCPUs (AMD EPYC, Intel Xeon).", "relaxation of the likeliest forms by B3LYP-D4 in C-PCM water, in PySCF, 2 runs (23 atoms): 238 to 606 s each on 8 vCPUs (AMD EPYC, Intel Xeon).", "vibrations by B3LYP-D4 in C-PCM water, in PySCF, 3 runs (17 to 20 atoms): 372 to 701 s each on 16 vCPUs (AMD EPYC).", "def2-TZVPD single points in PySCF, in three functionals in SMD water, 2 runs (56 atoms): 878 to 965 s each on 32 vCPUs (Intel Xeon)."]}